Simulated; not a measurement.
{"formula": "Sr8MgAu2", "space_group": "C2/m", "property": "plasma frequency and Fermi velocity", "method": {"name": "r²SCAN", "program": "The DFT code and BoltzTraP2 26.3.1", "known_error": "In our tests on 28 metals, its plasma frequencies missed the measured ones by 13% in the median and were mostly too high, most of all in the magnets Fe and FeSn, at 1.7 and 2.6 times the measured."}, "notes": ["BoltzTraP2 interpolated the bands from 2860 irreducible k-points. The sums over the Fermi surface are at 300 K, without spin–orbit coupling. The plasma frequency is Drude's, unscreened. All electrons are taken to have one mean free path λ, which isn't calculated. Correlations that make electrons heavier are left out."], "structure": {"cell": {"a": 10.125, "b": 14.625, "c": 6.315, "beta": 103.47}, "sites": [["Sr", "4g", 0, 0.2483, 0], ["Sr", "4i", 0.3789, 0, 0.2043], ["Sr", "8j", 0.1944, 0.133, 0.5877], ["Mg", "2a", 0, 0, 0], ["Au", "4h", 0, 0.3151, 0.5]], "relaxed_in": "r²SCAN", "starting_structure": "a calculated one from the Alexandria database"}, "values": {"plasma_frequency_eV": 2.07, "rms_fermi_velocity_1e5_m_per_s": 2.83, "resistivity_times_mean_free_path_1e-16_ohm_m2": 36.0, "lowest_plasma_frequency_eV": 1.79, "highest_plasma_frequency_eV": 2.26, "resistivity_times_mean_free_path_along_best_axis_1e-16_ohm_m2": 31.1, "resistivity_times_mean_free_path_along_worst_axis_1e-16_ohm_m2": 44.0}, "ground_state": {"method": "r²SCAN", "program": "dft", "energy_above_hull_meV_per_atom": 59, "magnetic_order": "none"}, "notes_on_the_results": {"notes": ["The plasma frequency is 2.26 eV at 6° from a, 2.13 along b and 1.79 at 6° from the normal to the ab plane, with a root mean square of 2.07. On their own k-mesh, these sums have 0.85 states per eV and atom at the Fermi level.", "The resistivity times λ is 31.1 × 10⁻¹⁶ Ω m² at 7° from a, 35.1 along b and 44.0 at 7° from the normal to the ab plane, with a harmonic mean of 36.0."]}, "run_times": {"this_property": ["r²SCAN single point with band energies, 10 runs (11 atoms, 120 k-points): from 14 s (bands at 63 k-points) to 58 s (bands at 1,430 k-points) on 16 vCPUs (AMD EPYC), summing to 5.8 min.", "BoltzTraP2, band interpolation and Boltzmann transport, 5 runs (11 atoms, 9 bands): from 2 s (63 irreducible k-points) to 44 s (2,860 irreducible k-points) on 4 vCPUs (AMD EPYC), summing to 59 s.", "Together these used 97 vCPU-minutes."]}}